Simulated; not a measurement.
{"formula": "Cu3SnS4", "space_group": "I-42m", "property": "Bader charges", "method": {"name": "r²SCAN, with Bader's analysis of the density", "program": "our DFT code", "known_error": "In our tests on over 100 crystals, our DFT code's and VASP's mean charges of an element differed by 0.01 e in the median, and by about 0.3 e at most, in perchlorates, where our DFT code's match a calculation with all the electrons."}, "notes": ["A Bader charge is not an oxidation state: in a salt it's usually smaller, and in an alloy it also counts how the atoms share the space.", "Our own script averages the atoms' charges, and gives any maximum of the density on a bond between two like atoms of a non-metal or metalloid to those atoms.", "Electrons between the atoms, as in an electride, count as an atom's unless the density has a maximum there.", "The values leave out spin–orbit coupling."], "structure": {"cell": {"a": 5.341, "c": 10.765}, "sites": [["Cu", "2a", 0, 0, 0], ["Cu", "4d", 0, 0.5, 0.25], ["Sn", "2b", 0, 0, 0.5], ["S", "8i", 0.2367, 0.2367, 0.1315]], "relaxed_in": "r²SCAN", "starting_structure": "a calculated one from the Alexandria database"}, "values": {"mean_charges_e": {"Cu": 0.59, "Sn": 1.51, "S": -0.82}, "mean_basin_volumes_Å3": {"Cu": 13.4, "Sn": 18.5, "S": 23.7}}, "ground_state": {"method": "r²SCAN", "program": "our DFT code", "energy_above_hull_meV_per_atom": 0, "magnetic_order": "none"}, "run_times": {"this_property": ["Our DFT code, r²SCAN single point with Bader charges (8 atoms, 600 k-points): 25 s on 4 vCPUs (AMD EPYC)."]}}